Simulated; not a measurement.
{"title": "A matched pair for the selective deposition of Mo: MoCl₅, with phenol as the inhibitor, on Mo(110) and on SiO₂", "precursor": "MoCl₅ [molybdenum pentachloride]", "inhibitor": "phenol", "series": ["Selective deposition: MoCl₅ [molybdenum pentachloride], after each inhibitor, on two surfaces. The first is bare Mo(110), and the second is amorphous SiO₂ with 4.1 OH per nm²"], "method": "Plane-wave PAW DFT, on periodic slabs. Learned potentials quenched any glass and proposed the poses and paths, and r²SCAN+rVV10 refined the lowest, so it gives the structures, bond lengths and charges. The other functionals' energies are single points on those structures, with hybrids only where the slab has a gap. A lower pose or path may exist, and only a few sorts of first reaction were searched. On a layer those were up to three sorts at what is left of the surface, and one attack on the inhibitor.", "known_errors": "Such calculations failed our test of whether they predict a measured selectivity. A kinetic rule, which we fixed beforehand, turned their energies into a call of growth on one surface, on the other, or with no selectivity. It was right for 22 of 50 published cases (44%), where always saying “no selectivity” is right for 25. Of the 25 selective cases it got 6 and had 3 backwards, and it called 9 of the other 25 selective. Where all the functionals agreed it was right for 19 of 38. On 24 further cases it got 11, as does that same guess. This tests the slabs, the energies and that rule together, and says nothing of any one energy's accuracy. The simpler comparisons of rates that are given here weren't tested themselves, and neither they nor the methods' agreement should be read as a forecast of whether or where a film grows. Each surface is one small, ideal patch, which is taken to stay as it is. A rate is that of the most reactive site that was found, however scarce, so a face with few such sites can seem as reactive as one with many. Steps, grain boundaries, dirt, later reactions, the precursor's decomposition in the gas and the growth of nuclei are left out, so a ratio of first steps' rates isn't a film's selectivity. This method's transition states missed our check against measurements: r²SCAN+rVV10 put 18 of 19, mostly of small molecules on silicon and metals, lower against the gas than experiments do, and was off by 0.38 eV on average (76% of their mean size, or 3.7 decades in a rate at 250 °C), and rev-vdW-DF2 by 0.30 eV (59%). A second check judged r²SCAN+rVV10's mean errors by pass marks that we fixed beforehand. Its measurements are mostly of small molecules, and its desorptions mostly of weakly bound ones, near 200 K. The 55 free-energy barriers to desorption from metals were 22% off, mostly too high, which passes, but is no better than guessing one value for all (rev-vdW-DF2 was 30% off, mostly too low, and misses). Without Au and Ag r²SCAN+rVV10's error is 32%, which would miss. The 31 on bare oxides and graphite were 18% off, which passes (rev-vdW-DF2 was 29% off, and misses). The 20 prefactors of desorption were 1.5 decades off, mostly too high, which only just passes, but is no better than guessing one value for all. The 16 free-energy barriers to a first reaction on metals were 26% off, mostly too low, which misses (rev-vdW-DF2 was 26% off, mostly too low, and misses). The 14 free-energy barriers to a layer's decomposition on metals were 51% off, mostly too high, which misses, and is no better than guessing one value for all (rev-vdW-DF2 was 50% off, and misses). The worst was four times too high, in a perfect layer that left its fragments no free site, and 3 more layers gave no value. The 10 chances that a precursor reacts at a collision were 4.2 decades off, too high in 8, which misses, and is no better than guessing one value for all (rev-vdW-DF2 was 4.0 decades off, too high in 8, and misses). About half of those references are our estimates from the dose that saturates a face, whereas the calculation is for its best site. The 12 chances that H₂ or CH₄ reacts at a collision with a metal were 1.6 decades off, too high in 12, which passes (rev-vdW-DF2 was 1.0 decades off, too high in 10, and passes). The 43 full layers' densities were 27% off, which misses. On metals the outcome was right for 42 of 43 molecules that react on heating, and 18 of 27 that leave whole, which misses. Another 5 of its slowest cases hadn't ended. No rate was checked for a precursor of Mo, Ru or Hf, on a native oxide, or for any precursor on a layer. The SiO₂ slab isn't in its lowest form. The values here count from the slab as it was prepared, unless they say otherwise.", "definitions": "Energies are electronic ones, in eV, with no zero-point term. A binding energy, a top and a reaction energy count from the surface and the molecule apart, and are negative where they lie lower. A reaction's top is its highest saddle, or what stands in for one, and its products may lie higher still. Its barrier is that top above the whole molecule's bound state, as it's given. No barrier was searched between that state and the gas or a path's start, so the desorption barrier is taken as the binding's size. A reaction's values are those of the site where its path was followed, and its product may lie lower at another. A table of the fastest reaction's rates takes each method's own fastest at each temperature. But on a layer each reaction's way in from the gas was followed too, and gives the top where it's the harder step. A star marks what is bound to the surface, and ·H a molecule or ligand that has taken up a hydrogen.", "rates": {"about": "Rates are by transition-state theory, from each named method's energies on r²SCAN+rVV10's structures, with a value for each temperature. The spread is the range of the methods' logarithms. rev-vdW-DF2 and optB88-vdW are close kin, so their agreement shows little. Gases are ideal, with their translation, rigid rotation, symmetry number and spin. Calculated vibrations are r²SCAN+rVV10's harmonic ones, of the whole molecule and of the surface's light atoms that it engages. A small imaginary one counts as real, and any under 50 cm⁻¹ is raised to that. Vibrations from the clean face are r²SCAN+rVV10's harmonic ones for the same sort of state without the inhibitor, so they leave out any entropy that crowding takes. Estimated vibrations come from a rule of ours, which turns a gas's rigid motions into soft vibrations and is fitted to calculated ones, so their prefactors are only typical ones. On 919 calculated states, most of them outside that fit, it misses the free energy's thermal part by 12% on average (about 13-fold in a rate at 280 °C), and by far more with bulky ligands, so it's shifted to match a like calculated state where there is one. Every site is taken to cover 0.2 nm², to match the calculated one, to ignore its neighbours and to trap each molecule that strikes it while it's empty. Desorption follows from that by detailed balance. “At once” marks a constant over kT/h, about 10¹³ s⁻¹, where this theory fails and no spread is given. A reaction's rate is how fast an unreacted site is converted for good, if that were its only reaction. A product can fall back until its by-product leaves, or until a further step uses it up, which is assumed to take a second. Only the time that a site spends unreacted is counted, so a rate can exceed that step's. A reaction with no barrier, whose product lies below the bound molecule, is taken straight from the gas, with no wait as that molecule, so its rate is an upper limit. An H atom that splits off an arriving molecule on a metal is assumed not to return. The rate includes the wait for a molecule, so it can't exceed the collisions, and methods that all reach that limit may still differ on the barrier. Tunnelling, other conformers and a weakly bound molecule's free gliding are left out, so the spread isn't the whole error. These are single steps on an ideal face, and not rates of growth.", "celsius": [250, 400, 550], "pressures_Pa": {"precursor": 10, "inhibitor": 100}}, "surfaces": {"Mo(110)": {"is": "bare Mo(110)", "work_function_eV": {"r²SCAN+rVV10": 4.74}}, "SiO₂": {"is": "amorphous SiO₂ with 4.1 OH per nm²", "note": "This is one patch of 1.5 nm² of one glass, whose sites differ from each other and from other patches'. It has strained small rings, and hollows about 5 Å deep.", "slab's_band_edges_from_the_vacuum_eV": {"r²SCAN+rVV10": {"highest_filled": -8.15, "lowest_empty": -1.93}, "HSE06-D3(BJ)": {"highest_filled": -9.09, "lowest_empty": -1.75}}}}, "precursor_on_the_clean_surfaces": {"Mo(110)": {"cell": "1.12 nm², 64 atoms before the gas, 3×3 k-points and 510 eV", "doubts": ["Some of these results are doubtful; see the notes after them."], "whole_molecule": {"held_by": "4 bonds between its Mo and the face's Mo and 8 bonds between its Cl and the face's Mo", "shortest_distances_Å": {"its Mo to the face's Mo": 2.58, "its Cl to the face's Mo": 2.41}, "its_most_stretched_bond": "Mo–Cl, by 16%", "bader_charge_of_the_bound_molecule_e": -1.8, "binding_energy_eV": {"r²SCAN+rVV10": -6.78, "rev-vdW-DF2": -6.31, "optB88-vdW": -6.23, "spread": "0.55 eV (8%)"}, "vibrations": "calculated", "desorption": {"log10_prefactor_per_second_at_400_C": 17.4, "log10_rate_constant_per_second": {"r²SCAN+rVV10": [-46.6, -32.3, -23.3], "rev-vdW-DF2": [-42.0, -28.8, -20.4], "optB88-vdW": [-41.3, -28.2, -19.9], "spread": [5.3, 4.1, 3.4]}}}, "fastest_reaction_by_r²SCAN+rVV10_at_400_C": {"equation": "MoCl₅ → MoCl₄* + Cl*", "doubts": ["Some of these results are doubtful; see the notes after them."], "sort": "scission of its Mo–Cl bond", "bader_charge_of_the_gas's_atoms_at_its_end_e": -2.19, "reaction_energy_eV": {"r²SCAN+rVV10": -7.56, "rev-vdW-DF2": -6.98, "optB88-vdW": -6.85, "spread": "0.71 eV (9%)"}, "vibrations": "calculated", "notes_on_the_results": {"doubts": ["No barrier was found on the path to its product, so its rate is an upper limit."]}}, "log10_rate_of_the_fastest_reaction_per_site_per_second": {"r²SCAN+rVV10": [4.1, 4.1, 4.0], "rev-vdW-DF2": [4.1, 4.1, 4.0], "optB88-vdW": [4.1, 4.1, 4.0], "spread": [0.0, 0.0, 0.0]}, "notes_on_the_results": {"doubts": ["The search for poses also met a reacted state (MoCl₅ → MoCl₃* + Cl* + Cl*) at about -7.7 eV in r²SCAN+rVV10, below the bound molecule and every product on the surface that is given. No path to it is given, so the molecule may be held more firmly than these values and rates suggest."]}}, "SiO₂": {"cell": "1.45 nm², 101 atoms before the gas, 1×1 k-points and 540 eV", "whole_molecule": {"held_by": "1 bond between its Mo and the face's O and 1 hydrogen bond between its Cl and the face's H", "shortest_distances_Å": {"its Mo to the face's O": 2.28, "its Cl to the face's H": 2.11}, "bader_charge_of_the_bound_molecule_e": -0.04, "binding_energy_eV": {"r²SCAN+rVV10": -1.08, "rev-vdW-DF2": -0.9, "optB88-vdW": -1.18, "HSE06-D3(BJ)": -1.15, "spread": "0.28 eV (26%)"}, "vibrations": "calculated", "desorption": {"log10_prefactor_per_second_at_400_C": 17.6, "log10_rate_constant_per_second": {"r²SCAN+rVV10": [8.3, 10.4, 11.7], "rev-vdW-DF2": [10.0, 11.7, 12.8], "optB88-vdW": [7.4, 9.7, 11.1], "HSE06-D3(BJ)": [7.6, 9.9, 11.3], "spread": [2.6, 2.0, 1.7]}}}, "fastest_reaction_by_r²SCAN+rVV10_at_400_C": {"equation": "O–H* + MoCl₅ → O–MoCl₄* + HCl", "doubts": ["Some of these results are doubtful; see the notes after them."], "sort": "exchange of its Cl with the face's O–H", "lengths_at_its_top_Å": {"O–H, parting": 1.83, "H–Cl, forming": 1.31, "Mo–O, forming": 1.96}, "barrier_eV": {"r²SCAN+rVV10": 0.66, "rev-vdW-DF2": 0.6, "optB88-vdW": 0.56, "HSE06-D3(BJ)": 0.64, "spread": "0.10 eV (15%)"}, "top_eV": {"r²SCAN+rVV10": -0.41, "rev-vdW-DF2": -0.31, "optB88-vdW": -0.62, "HSE06-D3(BJ)": -0.51, "spread": "0.31 eV (76%)"}, "reaction_energy_with_the_by_product_in_the_gas_eV": {"r²SCAN+rVV10": -0.2, "rev-vdW-DF2": -0.15, "optB88-vdW": -0.4, "HSE06-D3(BJ)": -0.35, "spread": "0.25 eV (125%)"}, "the_same_with_the_product_settled_to_a_lower_form_which_the_rates_do_not_use_eV": {"r²SCAN+rVV10": -0.67, "rev-vdW-DF2": -0.5, "optB88-vdW": -0.65, "HSE06-D3(BJ)": -0.72, "spread": "0.22 eV (33%)"}, "desorption_barrier_of_the_by_product_eV": {"r²SCAN+rVV10": 0.34, "rev-vdW-DF2": 0.31, "optB88-vdW": 0.4, "HSE06-D3(BJ)": 0.37, "spread": "0.09 eV (26%)"}, "vibrations": "calculated", "log10_prefactor_per_second_at_400_C": 13.3, "notes_on_the_results": {"doubts": ["Another proposed path, which might be lower, came to nothing in DFT."]}}, "log10_rate_of_the_fastest_reaction_per_site_per_second": {"r²SCAN+rVV10": [3.1, 2.3, 1.8], "rev-vdW-DF2": [2.2, 1.6, 1.2], "optB88-vdW": [4.1, 3.7, 3.1], "HSE06-D3(BJ)": [3.8, 3.0, 2.4], "spread": [1.9, 2.1, 1.9]}, "other_reactions": [{"equation": "MoCl₅ → MoCl₄* + Cl*", "no_result": "DFT followed it, but its top, its product or its rate was unsound, so its values are left out. As calculated it wasn't clearly faster than those that are given, though it might be."}]}}, "inhibitor_on_the_clean_surfaces": {"Mo(110)": {"cell": "1.12 nm², 64 atoms before the gas, 3×3 k-points and 540 eV", "whole_molecule": {"held_by": "10 bonds between its C and the face's Mo and 1 bond between its O and the face's Mo", "shortest_distances_Å": {"its C to the face's Mo": 2.2, "its O to the face's Mo": 2.39}, "its_most_stretched_bond": "C–C, by 5%", "bader_charge_of_the_bound_molecule_e": -1.02, "binding_energy_eV": {"r²SCAN+rVV10": -3.0, "rev-vdW-DF2": -2.68, "optB88-vdW": -2.48, "spread": "0.52 eV (17%)"}, "vibrations": "calculated", "desorption": {"log10_prefactor_per_second_at_400_C": 18.3, "log10_rate_constant_per_second": {"r²SCAN+rVV10": [-10.5, -4.0, 0.0], "rev-vdW-DF2": [-7.4, -1.7, 1.9], "optB88-vdW": [-5.5, -0.2, 3.2], "spread": [5.0, 3.8, 3.2]}}}, "fastest_reaction_by_r²SCAN+rVV10_at_400_C": {"equation": "phenol → OPh* + H*, by O–H scission", "doubts": ["Some of these results are doubtful; see the notes after them."], "sort": "scission of its O–H bond", "lengths_at_its_top_Å": {"O–H, parting": 1.24}, "bader_charge_of_the_gas's_atoms_at_its_end_e": -1.77, "barrier_eV": {"rev-vdW-DF2": 0.33, "optB88-vdW": 0.35}, "vibrations": "calculated", "log10_prefactor_per_second_at_400_C": 12.9, "notes_on_the_results": {"doubts": ["Its reaction energy is that of a lower form of the product, to which no way was calculated."]}}, "log10_rate_of_the_fastest_reaction_per_site_per_second": {"r²SCAN+rVV10": [5.4, 5.3, 5.3], "rev-vdW-DF2": [5.4, 5.3, 5.3], "optB88-vdW": [5.4, 5.3, 5.3], "spread": [0.0, 0.0, 0.0]}, "other_reactions": [{"equation": "phenol → C₆H₅O* + H*, by C–H scission"}]}, "SiO₂": {"cell": "1.45 nm², 101 atoms before the gas, 1×1 k-points and 540 eV", "whole_molecule": {"held_by": "1 hydrogen bond between its H and the face's O and 1 hydrogen bond between its O and the face's H", "shortest_distances_Å": {"its H to the face's O": 1.74, "its O to the face's H": 1.79}, "bader_charge_of_the_bound_molecule_e": 0.03, "binding_energy_eV": {"r²SCAN+rVV10": -1.14, "rev-vdW-DF2": -1.07, "optB88-vdW": -1.32, "HSE06-D3(BJ)": -1.23, "ωB97M-V": -1.16, "spread": "0.25 eV (22%)"}, "vibrations": "calculated", "desorption": {"log10_prefactor_per_second_at_400_C": 17.9, "log10_rate_constant_per_second": {"r²SCAN+rVV10": [8.2, 10.4, 11.7], "rev-vdW-DF2": [8.8, 10.9, 12.2], "optB88-vdW": [6.5, 9.0, 10.6], "HSE06-D3(BJ)": [7.2, 9.7, 11.1], "ωB97M-V": [8.0, 10.2, 11.6], "spread": [2.3, 1.9, 1.6]}}}, "fastest_reaction_by_r²SCAN+rVV10_at_400_C": {"equation": "OH* + phenol → OPh* + H₂O", "sort": "condensation of its O–H with the face's O–H group", "lengths_at_its_top_Å": {"O–H, parting": 1.28, "Si–O, parting": 1.74, "H–O, forming": 1.14, "Si–O, forming": 1.93}, "barrier_eV": {"r²SCAN+rVV10": 1.52, "rev-vdW-DF2": 1.45, "optB88-vdW": 1.52, "HSE06-D3(BJ)": 1.58, "ωB97M-V": 1.58, "spread": "0.13 eV (9%)"}, "desorption_barrier_of_the_by_product_eV": {"r²SCAN+rVV10": 0.59, "rev-vdW-DF2": 0.53, "optB88-vdW": 0.58, "HSE06-D3(BJ)": 0.55, "ωB97M-V": 0.56, "spread": "0.06 eV (10%)"}, "vibrations": "calculated", "log10_prefactor_per_second_at_400_C": 13.3}, "log10_rate_of_the_fastest_reaction_per_site_per_second": {"r²SCAN+rVV10": [-3.1, -2.4, -1.8], "rev-vdW-DF2": [-3.2, -2.4, -1.8], "optB88-vdW": [-1.5, -1.1, -0.8], "HSE06-D3(BJ)": [-2.8, -2.1, -1.6], "ωB97M-V": [-3.5, -2.6, -2.1], "spread": [2.0, 1.5, 1.3]}, "other_reactions": [{"equation": "phenol → OPh* + H*, by O–H scission, opening one of the face's Si–O bonds", "notes_on_the_results": {"doubts": ["At 400 °C its product mostly falls back.", "A path with a saddle 0.32 eV lower was passed over, for its poorer product or its other stages."]}}]}}, "inhibitor_layers": {"Mo(110)": {"form": "a layer of C₆H₅O from phenol, held by O–Mo and C–Mo bonds (phenol → C₆H₅O* + ½ H₂)", "doubts": ["Some of these results are doubtful; see the notes after them."], "molecules_in_the_cell": 4, "molecules_per_nm2": 2.6, "height_Å": 2.8, "bonds_to_the_face": {"O–Mo": {"for_each_molecule": 1.5, "mean_Å": 2.19}, "C–Mo": {"for_each_molecule": 9.0, "mean_Å": 2.46}}, "share_of_the_face_hidden_from_above": 0.92, "widest_opening_from_above_Å": 1.2, "widest_opening_with_one_missing_Å": 5.4, "energy_of_adding_the_first_eV": {"r²SCAN+rVV10": -3.28, "rev-vdW-DF2": -3.04, "optB88-vdW": -2.85, "spread": "0.43 eV (13%)"}, "notes_on_the_results": {"doubts": ["The program warned of the cell with 5 molecules (density in vacuum)."]}}, "SiO₂": {"form": "a layer of C₆H₅O from phenol, held by O–Si bonds, in place of some of the face's OH (phenol + OH* → C₆H₅O* + H₂O)", "molecules_in_the_cell": 6, "molecules_per_nm2": 4.1, "height_Å": 3.8, "bonds_to_the_face": {"O–Si": {"for_each_molecule": 1.0, "mean_Å": 1.62}}, "share_of_the_face_hidden_from_above": 0.88, "widest_opening_from_above_Å": 2.5, "widest_opening_with_one_missing_Å": 3.1, "energy_of_adding_the_first_eV": {"r²SCAN+rVV10": -0.29, "rev-vdW-DF2": -0.28, "optB88-vdW": -0.41, "HSE06-D3(BJ)": -0.39}, "notes_on_the_results": {"doubts": ["By r²SCAN+rVV10 this form wouldn't be taken up in 100 s at 100 Pa and then stay for a second, between 100 and 300 °C, so the layer may not form."]}}}, "precursor_on_a_full_layer": {"Mo(110)": {"cell": "1.54 nm², with 136 atoms in the slab and its layer, 2×2 k-points and a cutoff of 540 eV", "doubts": ["Some of these results are doubtful; see the notes after them."], "whole_molecule": {"held_by": "the charge that it has traded with the surface, with no bond or hydrogen bond, going by distances", "shortest_distances_Å": {"its Cl to an inhibitor's H": 2.45}, "height_of_its_Mo_above_the_undisturbed_layer's_highest_heavy_atom_Å": 3.6, "bader_charge_of_the_bound_molecule_e": -0.79, "binding_energy_eV": {"r²SCAN+rVV10": -1.66, "rev-vdW-DF2": -1.24, "optB88-vdW": -1.43, "spread": "0.42 eV (25%)"}, "vibrations": "estimated", "desorption": {"log10_prefactor_per_second_at_400_C": 16.8, "log10_rate_constant_per_second": {"r²SCAN+rVV10": [2.2, 5.5, 7.5], "rev-vdW-DF2": [6.3, 8.7, 10.2], "optB88-vdW": [4.5, 7.2, 9.0], "spread": [4.1, 3.2, 2.7]}}}, "fastest_reaction_by_r²SCAN+rVV10_at_400_C": {"equation": "MoCl₅ → MoCl₄* + Cl*", "doubts": ["Some of these results are doubtful; see the notes after them."], "sort": "scission of its Mo–Cl bond", "lengths_at_its_top_Å": {"Mo–Cl, parting": 2.55}, "barrier_eV": {"r²SCAN+rVV10": 0.49, "rev-vdW-DF2": 0.67, "optB88-vdW": 0.73, "spread": "0.24 eV (49%)"}, "top_eV": {"r²SCAN+rVV10": -1.18, "rev-vdW-DF2": -0.57, "optB88-vdW": -0.7, "spread": "0.61 eV (52%)"}, "reaction_energy_eV": {"r²SCAN+rVV10": -1.26, "rev-vdW-DF2": -0.64, "optB88-vdW": -0.79, "spread": "0.62 eV (49%)"}, "vibrations": "from the clean face and estimated", "log10_prefactor_per_second_at_400_C": 12.0, "notes_on_the_results": {"doubts": ["By r²SCAN+rVV10 at 400 °C its product mostly falls back, so its rate rests on the assumed further step, and would be higher if that is quicker."]}}, "log10_rate_of_the_fastest_reaction_per_site_per_second": {"r²SCAN+rVV10": [-5.0, -5.6, -7.1], "rev-vdW-DF2": [-9.1, -10.2, -10.9], "optB88-vdW": [-7.8, -9.1, -10.0], "spread": [4.1, 4.6, 3.8]}, "other_reactions": [{"equation": "[C₆H₅O]* + MoCl₅ → Cl* + [C₆H₅O]MoCl₄*, where the inhibitor's group is in square brackets", "r²SCAN+rVV10": {"top_eV": -0.94, "reaction_energy_eV": -0.97}, "notes_on_the_results": {"doubts": ["At 400 °C its product mostly falls back."]}}], "notes_on_the_results": {"doubts": ["The bound precursor is partly or wholly an ion, with no bond to the face or the layer. Such ions repel, so this binding holds only for about one to a cell, and doesn't show that they would fill the sites. No hybrid checked that transfer of charge, which semilocal functionals tend to overstate."]}}, "SiO₂": {"note": "These take the layer as given, though r²SCAN+rVV10 doesn't show it to stay at 250 or 400 °C.", "cell": "1.45 nm², with 161 atoms in the slab and its layer, 1×1 k-points and a cutoff of 540 eV", "not_searched": ["The layer leaves no site for exchange of its Cl with the face's O–H.", "The clean face's reaction MoCl₅ → MoCl₄* + Cl* wasn't searched here."], "whole_molecule": {"held_by": "no bond or hydrogen bond, going by distances", "shortest_distances_Å": {"its Cl to an inhibitor's H": 2.77}, "height_of_its_Mo_above_the_undisturbed_layer's_highest_heavy_atom_Å": 0.4, "bader_charge_of_the_bound_molecule_e": -0.17, "binding_energy_eV": {"r²SCAN+rVV10": -0.69, "rev-vdW-DF2": -0.61, "optB88-vdW": -0.88, "HSE06-D3(BJ)": -0.78, "spread": "0.27 eV (39%)"}, "vibrations": "estimated", "desorption": {"log10_prefactor_per_second_at_400_C": 16.5, "log10_rate_constant_per_second": {"r²SCAN+rVV10": [11.2, 12.4, 13.2], "rev-vdW-DF2": [12.0, 13.1, "at once"], "optB88-vdW": [9.5, 11.1, 12.0], "HSE06-D3(BJ)": [10.4, 11.8, 12.6], "spread": [2.5, 2.0, null]}}}, "fastest_reaction_by_r²SCAN+rVV10_at_400_C": {"equation": "[C₆H₅O]* + MoCl₅ → Cl* + [C₆H₅O]MoCl₄, where the inhibitor's group is in square brackets", "doubts": ["Some of these results are doubtful; see the notes after them."], "sort": "an attack at the O that anchors the inhibitor, with a ligand going to the face's Si", "lengths_at_its_top_Å": {"Mo–Cl, parting": 2.53, "O–Si, parting": 2.28, "Mo–O, forming": 2.02, "Cl–Si, forming": 2.17}, "barrier_eV": {"r²SCAN+rVV10": 2.67, "rev-vdW-DF2": 2.74, "optB88-vdW": 2.76, "HSE06-D3(BJ)": 2.86, "spread": "0.19 eV (7%)"}, "top_eV": {"r²SCAN+rVV10": 1.97, "rev-vdW-DF2": 2.13, "optB88-vdW": 1.88, "HSE06-D3(BJ)": 2.08, "spread": "0.25 eV (13%)"}, "reaction_energy_with_the_by_product_in_the_gas_eV": {"r²SCAN+rVV10": 0.43, "rev-vdW-DF2": 0.42, "optB88-vdW": 0.63, "HSE06-D3(BJ)": 0.5, "spread": "0.21 eV (49%)"}, "vibrations": "estimated", "log10_prefactor_per_second_at_400_C": 12.2, "notes_on_the_results": {"doubts": ["The surface without what leaves was built afresh from the undisturbed layer, which gave a lower form than the search's own. No path to that form was searched."]}}, "log10_rate_of_the_fastest_reaction_per_site_per_second": {"r²SCAN+rVV10": [-20.3, -15.9, -13.1], "rev-vdW-DF2": [-21.8, -17.1, -14.0], "optB88-vdW": [-19.4, -15.2, -12.5], "HSE06-D3(BJ)": [-21.3, -16.7, -13.7], "spread": [2.4, 1.9, 1.5]}}}, "precursor_on_a_layer_with_one_molecule_missing": {"Mo(110)": {"cell": "1.54 nm², with 124 atoms in the slab and its layer, 2×2 k-points and a cutoff of 540 eV", "whole_molecule": {"held_by": "bonding of its Mo to the face's Mo and bonding of its Cl to the face's Mo", "shortest_distances_Å": {"its Mo to the face's Mo": 2.63, "its Cl to the face's Mo": 2.45}, "height_of_its_Mo_above_the_undisturbed_layer's_highest_heavy_atom_Å": 0.0, "bader_charge_of_the_bound_molecule_e": -1.72, "binding_energy_eV": {"r²SCAN+rVV10": -6.32, "rev-vdW-DF2": -5.74, "optB88-vdW": -5.66, "spread": "0.66 eV (10%)"}, "vibrations": "estimated", "desorption": {"log10_prefactor_per_second_at_400_C": 18.1, "log10_rate_constant_per_second": {"r²SCAN+rVV10": [-41.5, -28.2, -19.8], "rev-vdW-DF2": [-36.0, -23.9, -16.3], "optB88-vdW": [-35.2, -23.3, -15.8], "spread": [6.3, 4.9, 4.0]}}}, "reactions": "No further reaction was searched, since in the learned potential the precursor reacts freely with the face itself. The products of scission of its Mo–Cl bond didn't keep their bonds as DFT relaxed them."}, "SiO₂": {"note": "These take the layer as given, though r²SCAN+rVV10 doesn't show it to stay at 250 or 400 °C.", "cell": "1.45 nm², with 151 atoms in the slab and its layer, 1×1 k-points and a cutoff of 540 eV", "not_searched": ["The clean face's reaction MoCl₅ → MoCl₄* + Cl* wasn't searched here."], "whole_molecule": {"held_by": "no bond or hydrogen bond, going by distances", "shortest_distances_Å": {"its Mo to an inhibitor's C": 3.15}, "height_of_its_Mo_above_the_undisturbed_layer's_highest_heavy_atom_Å": -0.2, "bader_charge_of_the_bound_molecule_e": -0.15, "binding_energy_eV": {"r²SCAN+rVV10": -0.73, "rev-vdW-DF2": -0.61, "optB88-vdW": -0.88, "HSE06-D3(BJ)": -0.81, "spread": "0.27 eV (37%)"}, "vibrations": "estimated", "desorption": {"log10_prefactor_per_second_at_400_C": 16.5, "log10_rate_constant_per_second": {"r²SCAN+rVV10": [10.9, 12.2, 12.9], "rev-vdW-DF2": [12.0, 13.0, "at once"], "optB88-vdW": [9.5, 11.1, 12.1], "HSE06-D3(BJ)": [10.1, 11.6, 12.5], "spread": [2.5, 1.9, null]}}}, "fastest_reaction_by_r²SCAN+rVV10_at_400_C": {"equation": "[C₆H₅O]* + MoCl₅ → Cl* + [C₆H₅O]MoCl₄, where the inhibitor's group is in square brackets", "doubts": ["Some of these results are doubtful; see the notes after them."], "sort": "an attack at the O that anchors the inhibitor, with a ligand going to the face's Si", "lengths_at_its_top_Å": {"Mo–Cl, parting": 2.47, "O–Si, parting": 1.78, "Mo–O, forming": 2.18, "Cl–Si, forming": 2.61}, "barrier_eV": {"r²SCAN+rVV10": 1.47, "rev-vdW-DF2": 1.54, "optB88-vdW": 1.5, "HSE06-D3(BJ)": 1.67, "spread": "0.20 eV (14%)"}, "top_eV": {"r²SCAN+rVV10": 0.73, "rev-vdW-DF2": 0.93, "optB88-vdW": 0.63, "HSE06-D3(BJ)": 0.86, "spread": "0.30 eV (41%)"}, "vibrations": "calculated and estimated", "log10_prefactor_per_second_at_400_C": 11.3, "notes_on_the_results": {"doubts": ["Its saddle wasn't followed down to the reactants and the products."]}}, "log10_rate_of_the_fastest_reaction_per_site_per_second": {"r²SCAN+rVV10": [-9.4, -7.6, -6.5], "rev-vdW-DF2": [-11.2, -9.1, -7.6], "optB88-vdW": [-8.4, -6.8, -5.8], "HSE06-D3(BJ)": [-10.5, -8.5, -7.2], "spread": [2.8, 2.3, 1.8]}, "other_reactions": [{"equation": "O–H* + MoCl₅ → O–MoCl₄* + HCl", "r²SCAN+rVV10": {"top_eV": 1.58}}]}}, "comparison": {"about": "These are calculated steps on ideal slabs, and no forecast of whether or where a film grows, even where the methods agree. A rule that we built on such steps called 22 of 50 published cases of selective deposition rightly (44%), where always saying “no selectivity” gets 25. What follows comes from the same states as the rates above. The precursor's uptake is how often an empty site gains it for at least a second. Where the bound molecule stays that long, every collision is assumed to count, less any that a calculated saddle before that state turns back. Otherwise it's the collisions times the chance of its likeliest reaction that leaves its central atom there. It has a range where a product can fall back or carry that atom off, or where the whole molecule, if it ignored its neighbours, would fill most sites but leaves within a second, as the further step that uses that state up takes a second or no time. Where r²SCAN+rVV10 has a by-product leave within that second, its calculated exit is the further step, and gives no range. By our own criterion the inhibitor stays where a lone molecule takes the layer's form within 100 s at 100 Pa, and then can't return to the gas within a second. A form that loses an H to a metal, or an acidic one to a bare metallic nitride's N or a metal's adsorbed O (whose hop to the metal is assumed), stays instead unless it's over 0.2 eV uphill in free energy, with that H adsorbed or gone as H₂ at 0.1 Pa, and always where we lack the H's energy. The layer is then taken to be complete, unless heat removes one of its molecules, or takes one over the top of a scission on a metal (other than a β hydrogen's), within a second, which may only thin it, and the precursor then has no rate. Nor has it where a form that wouldn't last crosses such a top, or loses one of two fragments other than H, sooner than it returns to the gas. Otherwise, where no form stays the surface is taken to be clean, though a few molecules may still break there, and where only another form does, whose layer wasn't calculated, the precursor has no rate. A layer is full by our own cut-off on what a further molecule gains, and a missing molecule's site is as it was before the inhibitor came. Further bonds, cross-links and reactions of a molecule's leftover ligands are left out, and only a few sorts of loss were searched. A form that has given off a by-product is assumed not to return, though on a hydroxylated oxide it might, by taking a neighbouring OH's proton.", "the_inhibitor's_fate": {"Mo(110)": {"note": "These leave out its decomposition, which has no calculated rate.", "r²SCAN+rVV10": ["stays unless it decomposes", "stays unless it decomposes", "stays unless it decomposes"], "rev-vdW-DF2": ["stays unless it decomposes", "stays unless it decomposes", "stays unless it decomposes"], "optB88-vdW": ["stays unless it decomposes", "stays unless it decomposes", "stays unless it decomposes"]}, "SiO₂": {"note": "These leave out its decomposition, which has no calculated rate.", "r²SCAN+rVV10": ["reacts too slowly to stay", "reacts too slowly to stay", "stays"], "rev-vdW-DF2": ["reacts too slowly to stay", "reacts too slowly to stay", "stays"], "optB88-vdW": ["stays", "stays", "stays"], "HSE06-D3(BJ)": ["reacts too slowly to stay", "reacts too slowly to stay", "stays"], "ωB97M-V": ["reacts too slowly to stay", "reacts too slowly to stay", "reacts too slowly to stay"]}}, "log10_of_the_precursor's_uptake_on_Mo(110)_over_that_on_SiO₂": {"without the inhibitor": {"r²SCAN+rVV10": [1.0, 1.8, 2.2], "rev-vdW-DF2": [2.0, 2.5, 2.8], "optB88-vdW": [0.0, 0.4, 1.0], "spread": [2.0, 2.1, 1.8]}}, "at_400_C": {"the inhibitor": "By r²SCAN+rVV10, on Mo(110) the inhibitor stays unless it decomposes, and on SiO₂ it reacts too slowly to stay. On Mo(110) no rate is given for the layer's loss by heat or H₂. On SiO₂ the inhibitor would react in about 10^2.4 s, so a longer dose or a slightly lower barrier would leave some of it. By optB88-vdW, on SiO₂ it stays. The film's own surface is like Mo(110), so in this model further doses of the inhibitor would fare on the film as they do there.", "without the inhibitor": "By r²SCAN+rVV10, on Mo(110) the precursor binds by 6.8 eV and stays, and is assumed to be taken up at every collision, which is an upper limit, as any barrier on its way in is left out. On SiO₂ the precursor is taken up by reacting (O–H* + MoCl₅ → O–MoCl₄* + HCl), at about 10^2 s⁻¹. On SiO₂ that reaction may have an easier way than the one that is given, so the rate may be too low. Its calculated uptake is at least tenfold faster on Mo(110) by r²SCAN+rVV10 and rev-vdW-DF2, but within tenfold on the two by optB88-vdW. It's over 1 s⁻¹ on both by all 3 methods."}}}